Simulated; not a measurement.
{"formula": "Rb2PuO2Cl4", "space_group": "C2/m", "property": "magnetic ground state among collinear orders", "method": {"name": "r²SCAN+U (U = 1 eV on Pu)", "program": "dft", "known_error": "Our tests don't give its error for the magnetic order of a compound of Np or Pu, and it can choose the wrong order, or give one to a crystal that really has none."}, "notes": ["The moments are spins alone, and a site's is that within a sphere whose radius is about 0.4 of its atom's shortest bond.", "The values with spin–orbit coupling rest on a further run, with no atom moved and the spins started along c. All the others leave it out.", "The moments on plutonium are the spins alone, without the orbital moment, which opposes the spin and is usually as large or larger. The real moments on plutonium, and their order, may be quite different, or they may vanish."], "caution": "Some of these results are doubtful; see the notes after them.", "values": {"magnetic_order": "ferromagnetic", "kind_of_order_is_decided_in_this_method": false, "net_moment_μB_per_formula_unit": 2.0, "magnetisation_T": 0.095, "site_moments_μB": {"Pu": 1.63, "O": -0.11}, "with_spin_orbit": {"sizes_of_spin_moments_μB": {"Pu": 1.51}, "net_spin_moment_μB_per_formula_unit": 1.88}, "without_it_on_the_same_k_points": {"sizes_of_spin_moments_μB": {"Pu": 1.63}, "net_spin_moment_μB_per_formula_unit": 2.0}}, "structure": {"cell": {"a": 11.521, "b": 7.61, "c": 5.606, "beta": 94.4}, "sites": [["Rb", "4i", 0.3457, 0, 0.711], ["Pu", "2a", 0, 0, 0], ["O", "4i", 0.1102, 0, 0.2288], ["Cl", "8j", 0.1095, 0.2564, 0.7769]], "relaxed_in": "r²SCAN+U (U = 1 eV on Pu)", "starting_structure": "a measured one from the Crystallography Open Database"}, "ground_state": {"method": "r²SCAN+U", "program": "dft", "energy_above_hull_meV_per_atom": 0}, "notes_on_the_results": {"notes": ["The lowest orders that were compared lie within 1 meV per magnetic atom of each other, so in this method the crystal would order only below about 10 K, if at all, unless other pairs of spins couple more strongly.", "The magnetic order is undecided, since the lowest states are too close to rank with confidence. One of them has opposed spins and no net moment, and the values are for another.", "No state is clearly lower than this one, of those found from seven collinear starts. With the full k-points, and relaxed only where that promised a gain, the best other state, in which the share of Pu–Pu pairs that are opposed is all at 5.61 Å and all at 6.90 Å, lies 0.1 meV per Pu lower. That is so slight that parallel spins are shown by convention. The gap depends on the order: in r²SCAN+U and on the same k-points, another state, with opposed spins and no net moment, has a gap that is 0.08 eV wider.", "The electrons with a U may settle in several states, and this is the lowest that a search found in this cell."]}}